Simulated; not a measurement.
{"step": "H2O* + O* → 2 OH*", "face": "D0₂₃-ZrAl₃(110)", "about": "Part of a network of reactions for the thermal atomic layer deposition of ZrAl3 on itself. The slab was cut from the crystal at rev-vdW-DF2's lattice (a = 4.007, c = 17.296 Å), and is 8.6 Å thick, with its lowest 57% of atoms held and Al outermost. In rev-vdW-DF2 it had the lowest surface energy of 26 endings of 5 low-index faces that aren't polar, each in its smallest cell, at chemical potentials midway between those of the film's equilibria with its two neighbouring solids. In rev-vdW-DF2's tests of this slab with Cl, CO and an adatom, a finer k-mesh than the energies' moved an energy of adsorption by up to 0.03 eV (1.9%), a wider cell (where the site was the same) by 0.01 eV (0.7%), and more held layers by 0.05 eV (3.6%), where the percentages are of those energies' mean size. The film is taken to be this form of the crystal, though it may grow in another, or be amorphous.", "method": "Plane-wave PAW DFT in our DFT code. rev-vdW-DF2 made the structures and vibrations, from starts that learned potentials proposed, and r²SCAN+rVV10, optB88-vdW and RPBE are single points on those structures. optB88-vdW is close kin to rev-vdW-DF2, so their agreement shows little, and RPBE has no dispersion, so it binds large fragments too weakly. A star marks what is adsorbed. Each fragment is alone in its cell on a clean face, where a film that grows is crowded and rough. Energies are electronic, with no zero-point energy unless they say so. The slab is Al66Zr18, with its lowest 48 atoms held, in a cell of 1.47 nm² by 25 Å, with a dipole correction. Its k-mesh is 2×2 shifted for structures and 3×3 shifted for energies, which are extrapolated from a Gaussian smearing of 0.2 eV. Each energy had a search for lower electronic states. rev-vdW-DF2's also tested for a magnet, and the other methods have spin only where it found one. Wavenumbers are with the slab held still, so by the reduced mass the stretch of a bond to one of its atoms is too low, by up to about half where that atom is much the lighter. Reactants and products are each at their lowest found, and apart, from runs that aren't among those timed here. Atoms count as bonded within 1.22 times the sum of their covalent radii plus 0.1 Å, and hollows of different stacking aren't told apart.", "search": "The learned potential PET-MAD began 18 scans and 40 guesses with the bonds half made, and refined the lowest, which it also tried at 24 other places. Another learned potential climbed from 32 copies of the lowest tops. DFT tried 4 of the lowest paths, and a lower one may exist. Moves between sites and conformers are taken to be faster than the step. One calculator jumped between all these structures, which is the likely cause of any warning on its trajectory's energy.", "known_errors": ["Against 15 barriers of small molecules on Ru, Rh, Ir and NiAl, derived from measurements (three are those of functionals that match molecular beams, one of them RPBE), the mean absolute error was 0.41 eV (46% of the mean size) in rev-vdW-DF2, 0.50 (55%) in r²SCAN+rVV10, 0.35 (39%) in optB88-vdW and 0.16 (18%) in RPBE. On average rev-vdW-DF2 put the 7 from the gas 0.56 eV (77%) too low, the 5 splittings on the surface 0.29 eV (31%) too low and the 3 recombinations 0.28 eV (22%) too high. In rev-vdW-DF2, 29 differences between them of over 0.2 eV (0.87 on average) were 58% off, and 86% had the right sign. So rev-vdW-DF2 missed our pass mark (0.2 eV and 25%, with differences under 50% off and 85% right in sign). RPBE met it. Trends between faces are barely tested. No measured case had a halogen, a precursor or a large ligand, or was on Mo or a silicide.", "A random 162 steps were searched again on PET-MAD alone, about three times as hard and from another seed. In rev-vdW-DF2 its top was over 0.1 eV lower (about 14% of a typical barrier) in 24, and that much higher in 11. Only 10 of the lower ones were converged saddles that lead to the products, and those were at most 0.5 eV lower.", "As a test of the program alone, VASP made r²SCAN+rVV10 single points on the same structures for 1099 steps of smaller fragments without spin. Its barriers differed from our DFT code's by a mean 0.004 eV (0.6% of their mean size), and by at most 0.03."], "outcome": "The top is a saddle that was converged on DFT's forces, with a negative curvature along its mode. DFT relaxations from its two sides gave the structures before and after it. Those could stop at 0.05 eV/Å, so either may be a shelf and no true minimum.", "top_above_the_reactants_eV": {"rev-vdW-DF2": 0.19, "r²SCAN+rVV10": 0.26, "optB88-vdW": 0.19, "RPBE": 0.28, "range": "0.09 eV, 39% of their mean size (0.07 eV without RPBE)"}, "reaction_energy_eV": {"rev-vdW-DF2": -0.9, "r²SCAN+rVV10": -1.0, "optB88-vdW": -0.86, "RPBE": -0.93, "range": "0.14 eV, 15% of their mean size (0.14 eV without RPBE)", "signs": "agree"}, "rates": {"about": "By transition-state theory, at kT/h over the highest in free energy of the top and the two sides, with no tunnelling, diffusion or count of equivalent paths. Where two fragments meet, a constant is per site, and is to be multiplied by both coverages. The adsorbate's atoms vibrate harmonically on a rigid slab, with imaginary modes and those under 50 cm⁻¹ raised to that, which understates the entropy of what is loosely bound.", "°C": [200, 300, 400], "forward": {"rev-vdW-DF2_zero_point_change_to_the_top_eV": -0.11, "rev-vdW-DF2_prefactor_over_the_top_at_300_°C_per_s": "8.1e+11", "log10_rate_constant_per_s": {"rev-vdW-DF2": [11.1, 11.3, 11.3], "r²SCAN+rVV10": [10.3, 10.6, 10.8], "optB88-vdW": [11.1, 11.2, 11.3], "RPBE": [10.1, 10.4, 10.6], "range": [1.0, 0.9, 0.7], "range_without_RPBE": [0.8, 0.7, 0.5]}}, "backward": {"rev-vdW-DF2_zero_point_change_to_the_top_eV": -0.12, "rev-vdW-DF2_prefactor_over_the_top_at_300_°C_per_s": "5.2e+12", "log10_rate_constant_per_s": {"rev-vdW-DF2": [2.5, 4.3, 5.5], "r²SCAN+rVV10": [0.5, 2.6, 4.2], "optB88-vdW": [2.8, 4.5, 5.8], "RPBE": [1.1, 3.1, 4.6], "range": [2.3, 1.9, 1.6], "range_without_RPBE": [2.3, 1.9, 1.6]}}}, "in_rev-vdW-DF2": {"apart": {"H2O*": "O to 1 Al", "O*": "O to 2 Al and 1 Zr", "OH*": "O to 2 Al"}, "along_the_path": {"before": {"eV_against_the_top_on_the_structures_mesh": -0.2, "parting_O1–H2_Å": 1.0, "forming_H2–O4_Å": 1.95, "bonded": "O to 1 Al; O to 2 Al and 1 Zr"}, "top": {"eV_against_the_top_on_the_structures_mesh": 0.0, "parting_O1–H2_Å": 1.29, "forming_H2–O4_Å": 1.2, "bonded": "O to 1 Al; O to 2 Al and 1 Zr"}, "after": {"eV_against_the_top_on_the_structures_mesh": -0.08, "parting_O1–H2_Å": 1.83, "forming_H2–O4_Å": 1.01, "bonded": "O to 1 Al; O to 2 Al and 1 Zr"}}, "at_the_top": {"bonds_to_the_slab_Å": {"O1–Al(s)": [1.91], "O4–Al(s)": [1.87, 1.91], "O4–Zr(s)": [2.5]}, "own_bonds_Å": {"O1–H3": 0.97, "H2–O4": 1.2}, "bader_charge_e": -1.78, "bader_charges_e": {"O1": -1.34, "H2": 0.61, "H3": 0.55, "O4": -1.6}, "work_function_eV": {"clean": 4.21, "with_it": 4.0}, "d_band_centre_of_the_bonded_atoms_when_clean_eV": 1.24, "largest_move_of_a_slab_atom_Å": 0.29, "wavenumbers_cm-1": "825i 136 222 294 346 423 449 624 793 1290 1437 3645", "structure_Å": "O1 0.00 0.00 1.61; H2 -0.43 1.12 1.15; H3 -0.60 -0.32 2.31; O4 -0.88 2.04 0.52; Al(s) 0.51 -1.19 0.20; Zr(s) 0.18 1.15 -1.56; Al(s) -2.51 1.59 -0.29; Al(s) -0.34 3.72 -0.22"}}, "run_times": ["a search for a fragment's poses with the learned potential PET-MAD (87 atoms): 123 s on 16 vCPUs (Intel Xeon).", "a search for a step's saddles with the learned potential PET-MAD (88 atoms): 1,361 s on 16 vCPUs (AMD EPYC).", "rev-vdW-DF2 search for a saddle and its ends in our DFT code, with the learned potential PET-MAD choosing the steps, 2 runs (88 atoms): 356 to 841 s each on 16 vCPUs (AMD EPYC, Intel Xeon).", "rev-vdW-DF2 relaxation of a slab in our DFT code (84 atoms): 34 s on 16 vCPUs (Intel Xeon).", "rev-vdW-DF2 single point on a slab in our DFT code, with a search for lower electronic states, 3 runs (84 to 88 atoms): 63 to 759 s each on 16 vCPUs (AMD EPYC, Intel Xeon).", "r²SCAN+rVV10 single point on a slab in our DFT code, with a search for lower electronic states, 2 runs (84 to 88 atoms): 99 to 112 s each on 16 vCPUs (AMD EPYC).", "optB88-vdW single point on a slab in our DFT code, with a search for lower electronic states, 2 runs (84 to 88 atoms): 35 to 56 s each on 16 vCPUs (AMD EPYC).", "RPBE single point on a slab in our DFT code, with a search for lower electronic states, 2 runs (84 to 88 atoms): 31 to 42 s each on 16 vCPUs (AMD EPYC).", "searches for saddles and their ends with a learned potential, and not DFT (88 atoms): 18 s on one shared H100.", "rev-vdW-DF2 force constants of an adsorbate by finite differences in our DFT code (88 atoms): 439 s on 16 vCPUs (AMD EPYC)."]}